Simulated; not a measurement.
{"formula": "Na2Be2Si3O9", "space_group": "Pnma", "property": "electronic permittivity and Born charges", "method": {"name": "HSE06 perturbation theory, with the ions held, on the structure from r²SCAN", "program": "dft", "known_error": "In our tests of HSE06 on 19 crystals without moments, the electronic permittivity was typically 2% from the measured one, and at worst 35% too low."}, "notes": ["The indices and the reflectance, at normal incidence, hold well below the gap and above the vibrations, and the polarisability is by Clausius and Mossotti's relation. A single permittivity is a mean over directions, and the single index and the reflectance follow from the mean electronic permittivity. The principal indices are listed lowest first, and the birefringence is their spread.", "Tensors have x along a and y in the plane of a and b, and a Born tensor is that of the atom at its site's listed position, with a row for each direction of the field. An element's sites are numbered in the structure's order.", "The structure's stability wasn't tested in HSE06.", "The remaining notes are on the crystal's structure and ground state.", "The gap in r²SCAN is typically 20 to 30% too narrow, by our tests."], "structure": {"cell": {"a": 11.758, "b": 9.42, "c": 6.812}, "sites": [["Na", "8d", 0.1509, 0.0306, 0.1536], ["Be", "8d", 0.0697, 0.0591, 0.5945], ["Si", "4c", 0.0037, 0.25, 0.9007], ["Si", "4c", 0.2541, 0.25, 0.4741], ["Si", "4c", 0.4375, 0.25, 0.1701], ["O", "4c", 0.0261, 0.25, 0.1416], ["O", "4c", 0.3066, 0.25, 0.2488], ["O", "4c", 0.3639, 0.25, 0.6232], ["O", "8d", 0.0406, 0.6092, 0.545], ["O", "8d", 0.0534, 0.1034, 0.8184], ["O", "8d", 0.1875, 0.1031, 0.498]], "relaxed_in": "r²SCAN", "starting_structure": "a calculated one from the Materials Project"}, "values": {"electronic_permittivity": 2.33, "refractive_index": 1.52, "principal_refractive_indices": [1.521, 1.522, 1.532], "birefringence": 0.011, "reflectance_below_the_gap": 0.043, "electronic_polarisability_Å3_per_formula_unit": 13.8, "electronic_permittivity_tensor": [[2.32, 0, 0], [0, 2.35, 0], [0, 0, 2.31]], "born_charges_e": [{"site": "Na", "mean": 1.13, "tensor": [[1.14, -0.02, 0.03], [-0.02, 1.15, 0.08], [0.01, 0.08, 1.09]]}, {"site": "Be", "mean": 1.88, "tensor": [[1.83, 0.16, -0.16], [0.25, 1.92, 0.15], [0.05, -0.02, 1.89]]}, {"site": "Si1", "mean": 2.98, "tensor": [[2.84, 0, -0.24], [0, 2.86, 0], [-0.4, 0, 3.25]]}, {"site": "Si2", "mean": 2.99, "tensor": [[3.54, 0, -0.18], [0, 2.73, 0], [-0.13, 0, 2.69]]}, {"site": "Si3", "mean": 3.14, "tensor": [[2.91, 0, -0.32], [0, 3.2, 0], [-0.25, 0, 3.32]]}, {"site": "O1", "mean": -1.69, "tensor": [[-1.37, 0, 0.15], [0, -1.14, 0], [0.28, 0, -2.55]]}, {"site": "O2", "mean": -1.67, "tensor": [[-2.07, 0, 0.67], [0, -1.09, 0], [0.66, 0, -1.84]]}, {"site": "O3", "mean": -1.67, "tensor": [[-2.57, 0, -0.42], [0, -1.09, 0], [-0.46, 0, -1.34]]}, {"site": "O4", "mean": -1.75, "tensor": [[-1.37, -0.09, -0.32], [-0.06, -2.27, -0.28], [-0.39, -0.43, -1.61]]}, {"site": "O5", "mean": -1.65, "tensor": [[-1.25, 0.29, 0.26], [0.19, -1.81, -0.35], [0.23, -0.41, -1.89]]}, {"site": "O6", "mean": -1.65, "tensor": [[-1.99, -0.53, 0.28], [-0.44, -1.72, 0.12], [0.22, 0.17, -1.24]]}]}, "ground_state": {"method": "r²SCAN", "program": "dft", "energy_above_hull_meV_per_atom": 5, "magnetic_order": "none"}, "run_times": {"this_property": ["HSE06 single point (64 atoms, 4 k-points): 22 s on 16 vCPUs (Intel Xeon).", "HSE06 DFPT permittivity and Born charges with their ground state (64 atoms, 4 k-points, further k-points of its own for the field's response): 2.2 min on 32 vCPUs (Intel Xeon).", "Together these used 77 vCPU-minutes."]}}